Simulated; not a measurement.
{"property": "core-level binding energies and their shifts (XPS)", "surface": "fluorinated wurtzite ZnO(10-10), with 11.9 F per nm²", "species": "MoO2Cl2 (dichlorodioxomolybdenum), adsorbed whole. Its Mo is bonded to 1 F and 1 O of the surface; 1 of its Cl is bonded to 2 Zn of the surface; 2 of its O are each bonded to 1 Zn of the surface. Within the slab 2 Zn–F and 1 Zn–O bonds opened and 3 Zn–F and 1 Zn–O bonds formed.", "structure_from": "r²SCAN+rVV10 in our DFT code relaxed it, after a search with a learned potential. It's the lowest structure found in which the adsorbate stays whole, but the search also met a lower product of a reaction. In that functional it lies at -1.62 eV from the clean slab and the free adsorbate.", "series": ["Core levels after adsorption of compounds of Mo on fluorinated wurtzite ZnO(10-10), with 11.9 F per nm², changing the ligands", "Core levels after adsorption of MoO2Cl2 on fluorinated crystalline oxides, changing the oxide", "Core levels after adsorption of MoO2Cl2 on wurtzite ZnO(10-10), changing how the surface is ended"], "slab": "The slab was cut from the bulk crystal, with 4 bilayers, of which the lowest 2 are held. Some of the top layer's O were each exchanged for two F, at places that were sought with the learned potential PET-MAD and ranked in r²SCAN+rVV10. That layer is an oxyfluoride, with about a quarter of the F below the surface. Its back has the same ending, which is held too. Here its cell has 32 F, 64 Zn, 50 O, Mo and 2 Cl in all, on 1.34 nm², which makes 0.75 of the added species per nm². The clean face is metastable, as a rearranged form of a slab of 144 atoms lies about 1.6 eV lower in r²SCAN+rVV10.", "definition": "A binding energy is the energy that takes one electron out of that atom's core shell, with the other electrons relaxed and the nuclei held, as in the main line of an X-ray photoelectron spectrum (XPS). It counts from the clean face's vacuum level, with the substrate's own lines held where they are on the clean face, as spectra are aligned in practice. A measured spectrum counts from the sample's Fermi level, and so lies several eV lower, so it's the distances between the lines here, the substrate's included, that compare with one. A shift is this line less the other, so that a positive one is a higher binding energy. Its initial-state part is the change in the depth of the shell's Kohn–Sham level without a hole, and its final-state part is the rest, which is negative where the hole is better screened. Satellites, multiplets and vibrations are left out.", "method": "Plane-wave PAW DFT in VASP 6.6.1, in r²SCAN, HSE06 and PBEsol, all on that one structure, with a cutoff of 450 eV, real-space projectors, Gaussian smearing of 0.05 eV, the Γ point, and the Coulomb kernel cut off across the vacuum. The PAW files are F, Zn, O, Mo_sv and Cl_GW. Each energy is the difference of two self-consistent total energies, with and without the hole (ΔSCF). The hole is spherical and has no spin, and the rest of the core is frozen. The runs have no spin. The electron leaves the slab. Our own classical correction turns the thin slab, with a hole in every cell, into a thick solid with one hole. It treats the hole as a charge in a layered dielectric (after Komsa and Pasquarello, Phys. Rev. Lett. 110, 095505, 2013), whose permittivity is the slab's own answer to a field in r²SCAN. With a hole the bands' fillings are held, with few or no empty bands, so VASP's warnings of too few bands and of their order are expected. The energy is minimised until a step gains under 3 meV, or for at most 16 steps (twice, if those still gain over 30), in PBEsol from the ground state's orbitals, and then in each other functional from the last one's. That aims at the state which grows out of the ground state, though where the hole pulls an empty level down, electrons can drift into it. Charges are Bader's, from critic2, and count the hole's own. They're only a rough guide to a shift, since a hole makes its atom's basin swell, and the border between two atoms of one element moves easily. So a species' gain of Bader electrons overstates what the hole draws from the slab, most of all where its atom is bonded to the surface. A bond here is a distance within about 0.4 Å of the sum of two covalent radii.", "scale": "", "known_errors": "Our lab check was on OH, water and small molecules on oxides, half of them on TiO₂. r²SCAN missed 14 measured shifts between two lines of one element in one sample by 0.30 eV on average, or 11% of their mean size (HSE06 by 0.31 eV and PBEsol by 0.29 eV), and by 1.1 at most, and had the right sign in 14 of the 14 of 0.2 eV or more. It missed 4 distances between lines of unlike elements by 0.34 eV on average, or 0.16% (HSE06 by 0.26 eV and PBEsol by 0.53 eV), and by 0.5 at most. That met our own marks. It had no case like this one, with such a species on this sort of substrate, so these values' errors may be larger. A transition metal's own line in a compound is less sure: r²SCAN missed 6 measured shifts of Ti, Cr, Fe and Co between gases by 0.45 eV on average, or 18% (HSE06 by 0.30 eV). The scale of Mo and Zn is set in a metallic crystal, and carries over to other materials less well. On such scales r²SCAN's binding energies of gases were off from measurements by -0.1 to +0.1 eV for Sn, -1.2 to -0.3 eV for Ti, -1.1 to -0.3 eV for Cr, +0.3 to +0.4 eV for Fe and +0.2 to +0.9 eV for Co (at most 0.3%), and no other element was tested. A distance between such a line and another element's has that error too, and shifts between like compounds should be surer. On the molecules by which we chose the PAW files, r²SCAN's shifts differed on average from those of all-electron PySCF, whose whole core relaxes, by 0.17 eV for Mo (3%; 4 molecules; 0.04 eV in the final-state part alone), 0.09 eV for Cl (3%; 7 molecules; 0.03 eV in the final-state part alone), 0.03 eV for O (2%; 8 molecules; 0.05 eV in the final-state part alone), 0.14 eV for Zn (6%; 3 molecules; 0.29 eV in the final-state part alone) and 0.03 eV for F (3%; 8 molecules; 0.01 eV in the final-state part alone). In tests on a few insulators and semiconductors, a line moved by 0.03 eV on average and 0.16 at most with the holes twice as far apart, at the same coverage (21 holes, in PBEsol); by 0.03 eV on average and 0.10 at most with a thicker slab (9 holes, in PBEsol); by 0.01 eV on average and 0.08 at most with a finer k-mesh (15 holes, in PBEsol); by 0.03 eV on average and 0.13 at most with a cutoff of 600 eV and exact projectors (9 holes, in r²SCAN). Between our thin slabs of one compound, the distance of the substrate's own lines from each other varies by up to about 0.4 eV (0.7 in SrTiO₃). No shift of a surface species from a free molecule was checked against measurements, and such a one also has the error of the face's vacuum level. The lines are for this coverage, and include the field of the species in the other cells. In three PBEsol tests outside metals, a quarter of the coverage moved a line by 0.14 to 0.37 eV, or 14 to 27% of the species' change to the vacuum level. A line also depends on its structure: bonds 0.02 Å shorter moved one molecule's Hf 4f by 0.22 eV.", "doubts_on_the_structure": ["It counts as whole, but has 1 Mo–Cl bond stretched by over 18%, and so has gone part of the way to a reaction."], "not_calculated": "The lines of 7 further sorts of atom in or beside the species.", "substrate": {"about": "Its own lines are of a hole on one atom near the clean slab's middle, which is only 6 Å under its outermost atoms, moved by their initial-state shifts to the mean of that element's atoms there.", "binding_energy_eV": {"Zn 2p3/2": {"r²SCAN": 1027.9, "HSE06": 1028.14, "PBEsol": 1027.7}, "O 1s": {"r²SCAN": 537.17, "HSE06": 537.24, "PBEsol": 537.19}}, "standard_deviation_of_those_atoms'_levels_in_r²SCAN_eV": {"Zn": 0.08, "O": 0.09}, "electronic_permittivity_in_the_slab's_middle_in_r²SCAN": 4.3, "change_of_the_vacuum_level_from_the_clean_face's_in_r²SCAN_eV": -0.17}, "lines": [{"line": "Mo 3d5/2", "atom": "Mo1", "which_is": "Mo in MoO2Cl2, bonded to 2 O and 2 Cl, and to O and F of the surface", "atoms_like_it_with_itself": 1, "bond_lengths_ang": {"O": [1.72, 1.74], "Cl": [2.27, 2.85], "surface O": [1.91], "surface F": [2.11]}, "height_over_the_clean_face's_outermost_heavy_atom_ang": 0.1, "doubt": "Its energy was slow to settle, probably as electrons drifted into a level that the hole pulls down. So every functional's value may include some or all of that transfer, and a measured line may be split, or lie higher. The functionals differ by over 1 eV, which is far more than usual.", "binding_energy_eV": {"r²SCAN": 239.16, "HSE06": 240.21, "PBEsol": 238.49}, "shifts": [{"from": "free MoO2Cl2's Mo bonded to 2 O and 2 Cl", "eV": {"r²SCAN": -0.46, "HSE06": -0.06, "PBEsol": -0.65}, "initial-state_part_in_r²SCAN_eV": 1.48, "final-state_part_in_r²SCAN_eV": -1.94}], "in_r²SCAN": {"bader_charge_without_and_with_the_hole_e": [2.66, 2.33], "species'_gain_of_bader_electrons_with_the_hole": 0.58, "correction_for_the_hole's_images_already_included_eV": 2.7}}, {"line": "Cl 2p3/2", "atom": "Cl2", "which_is": "Cl in MoO2Cl2, bonded to Mo, and to 2 Zn of the surface", "atoms_like_it_with_itself": 1, "bond_lengths_ang": {"Mo": [2.85], "surface Zn": [2.36, 2.55]}, "height_over_the_clean_face's_outermost_heavy_atom_ang": -0.3, "binding_energy_eV": {"r²SCAN": 205.15, "HSE06": 205.3, "PBEsol": 205.05}, "shifts": [{"from": "free MoO2Cl2's Cl bonded to Mo", "eV": {"r²SCAN": -1.39, "HSE06": -1.29, "PBEsol": -1.52}, "initial-state_part_in_r²SCAN_eV": -0.07, "final-state_part_in_r²SCAN_eV": -1.32}], "in_r²SCAN": {"bader_charge_without_and_with_the_hole_e": [-0.62, 0.04], "species'_gain_of_bader_electrons_with_the_hole": 0.27, "correction_for_the_hole's_images_already_included_eV": 2.68}}, {"line": "O 1s", "atom": "O3", "which_is": "O in MoO2Cl2, bonded to Mo, and to Zn of the surface", "atoms_like_it_with_itself": 2, "bond_lengths_ang": {"Mo": [1.72], "surface Zn": [2.11]}, "height_over_the_clean_face's_outermost_heavy_atom_ang": 0.1, "binding_energy_eV": {"r²SCAN": 537.56, "HSE06": 537.77, "PBEsol": 537.47}, "shifts": [{"from": "the substrate's own line", "eV": {"r²SCAN": 0.38, "HSE06": 0.52, "PBEsol": 0.28}, "initial-state_part_in_r²SCAN_eV": 0.51, "final-state_part_in_r²SCAN_eV": -0.13}, {"from": "free MoO2Cl2's O bonded to Mo", "eV": {"r²SCAN": -0.84, "HSE06": -0.68, "PBEsol": -1.0}, "initial-state_part_in_r²SCAN_eV": 0.69, "final-state_part_in_r²SCAN_eV": -1.53}], "in_r²SCAN": {"bader_charge_without_and_with_the_hole_e": [-0.9, -0.61], "species'_gain_of_bader_electrons_with_the_hole": 0.39, "range_of_the_like_atoms'_initial-state_shifts_from_this_one_eV": [0.0, 0.13], "correction_for_the_hole's_images_already_included_eV": 2.74}}, {"line": "Cl 2p3/2", "atom": "Cl4", "which_is": "Cl in MoO2Cl2, bonded to Mo", "atoms_like_it_with_itself": 1, "bond_lengths_ang": {"Mo": [2.27]}, "height_over_the_clean_face's_outermost_heavy_atom_ang": 2.2, "binding_energy_eV": {"r²SCAN": 205.09, "HSE06": 205.32, "PBEsol": 204.99}, "shifts": [{"from": "free MoO2Cl2's Cl bonded to Mo", "eV": {"r²SCAN": -1.46, "HSE06": -1.27, "PBEsol": -1.58}, "initial-state_part_in_r²SCAN_eV": -0.02, "final-state_part_in_r²SCAN_eV": -1.44}], "in_r²SCAN": {"bader_charge_without_and_with_the_hole_e": [-0.43, 0.14], "species'_gain_of_bader_electrons_with_the_hole": 0.35, "correction_for_the_hole's_images_already_included_eV": 2.9}}, {"line": "Zn 2p3/2", "atom": "Zn5", "which_is": "surface Zn bonded to 2 O and 2 F, and to Cl of the species", "atoms_like_it_with_itself": 1, "bond_lengths_ang": {"O": [1.93, 1.98], "F": [2.0, 2.05], "species Cl": [2.55]}, "height_over_the_clean_face's_outermost_heavy_atom_ang": -2.6, "binding_energy_eV": {"r²SCAN": 1028.49, "HSE06": 1028.73, "PBEsol": 1028.17}, "shifts": [{"from": "the substrate's own line", "eV": {"r²SCAN": 0.59, "HSE06": 0.6, "PBEsol": 0.47}, "initial-state_part_in_r²SCAN_eV": 0.19, "final-state_part_in_r²SCAN_eV": 0.4}], "in_r²SCAN": {"bader_charge_without_and_with_the_hole_e": [1.39, 1.99], "correction_for_the_hole's_images_already_included_eV": 2.53}}, {"line": "O 1s", "atom": "O6", "which_is": "surface O bonded to 2 Zn, and to Mo of the species", "atoms_like_it_with_itself": 1, "bond_lengths_ang": {"Zn": [1.93, 1.93], "species Mo": [1.91]}, "height_over_the_clean_face's_outermost_heavy_atom_ang": -1.8, "binding_energy_eV": {"r²SCAN": 537.43, "HSE06": 537.55, "PBEsol": 537.39}, "shifts": [{"from": "the substrate's own line", "eV": {"r²SCAN": 0.26, "HSE06": 0.31, "PBEsol": 0.2}, "initial-state_part_in_r²SCAN_eV": 0.19, "final-state_part_in_r²SCAN_eV": 0.07}], "in_r²SCAN": {"bader_charge_without_and_with_the_hole_e": [-1.15, -0.75], "correction_for_the_hole's_images_already_included_eV": 2.65}}, {"line": "F 1s", "atom": "F7", "which_is": "surface F bonded to Zn, and to Mo of the species", "atoms_like_it_with_itself": 1, "bond_lengths_ang": {"Zn": [1.89], "species Mo": [2.11]}, "height_over_the_clean_face's_outermost_heavy_atom_ang": -0.1, "binding_energy_eV": {"r²SCAN": 691.43, "HSE06": 691.54, "PBEsol": 691.26}, "in_r²SCAN": {"bader_charge_without_and_with_the_hole_e": [-0.73, -0.02], "correction_for_the_hole's_images_already_included_eV": 2.7}}, {"line": "Zn 2p3/2", "atom": "Zn8", "which_is": "surface Zn bonded to 3 F and O, and to Cl of the species", "atoms_like_it_with_itself": 1, "bond_lengths_ang": {"F": [1.94, 2.05, 2.11], "O": [2.1], "species Cl": [2.36]}, "height_over_the_clean_face's_outermost_heavy_atom_ang": -1.3, "binding_energy_eV": {"r²SCAN": 1028.27, "HSE06": 1028.5, "PBEsol": 1027.98}, "shifts": [{"from": "the substrate's own line", "eV": {"r²SCAN": 0.37, "HSE06": 0.37, "PBEsol": 0.28}, "initial-state_part_in_r²SCAN_eV": -0.4, "final-state_part_in_r²SCAN_eV": 0.77}], "in_r²SCAN": {"bader_charge_without_and_with_the_hole_e": [1.42, 2.02], "correction_for_the_hole's_images_already_included_eV": 2.59}}], "agreement_of_the_functionals": {"shifts_whose_sign_they_agree_on": 7, "shifts_whose_sign_they_disagree_on": 0, "other_shifts_within_0.1_eV_of_zero_in_one_or_more": 1, "their_mean_span": "0.25 eV, or 35% of the shifts' mean size"}, "clean_face's_top_atoms'_binding_energies_in_r²SCAN_eV": ["F bonded to 2 Zn, 0.0 Å deep: 690.70", "Zn bonded to 2 O and 2 F, 1.2 Å deep: 1028.17", "O bonded to 3 Zn, 1.8 Å deep: 536.53", "F bonded to 3 Zn, 1.9 Å deep: 691.98", "Zn bonded to 3 F and O, 1.4 Å deep: 1028.73", "Zn bonded to 3 O and F, 2.6 Å deep: 1027.94", "O bonded to 4 Zn, 2.6 Å deep: 536.99", "F bonded to 2 Zn, 0.6 Å deep: 691.15"], "structure": {"about": "In Å, with z along the outward normal. The atoms with lines are numbered, and the rest of the species and the slab's nearest atoms follow.", "cell_ang": [[12.903, 0.0, 0.0], [0.0, 10.392, 0.0], [0.0, 0.0, 26.0]], "atoms": ["Mo1 0.00 0.00 0.00", "Cl2 -2.74 0.68 -0.39", "O3 0.30 1.70 -0.03", "Cl4 -0.75 -0.19 2.14", "Zn5 -1.97 0.10 -2.75", "O6 -0.26 -0.13 -1.89", "F7 -0.95 -1.87 -0.16", "Zn8 -3.57 2.65 -1.39", "O 1.54 -0.80 0.04", "Zn -0.40 -3.02 -1.56", "Zn 1.13 0.80 -2.86", "F -4.98 3.06 -0.12", "O -1.96 -0.13 -4.72", "F -3.71 -0.87 -2.54", "Zn 2.63 -1.85 -1.32", "F -2.20 2.11 -3.08", "F -1.80 3.59 -1.00", "O -5.18 2.27 -2.67", "F -3.74 4.51 -2.39", "Zn 0.17 3.54 -1.04", "F -1.56 -2.40 -3.04", "F 1.85 3.86 -0.14", "F 2.86 -0.01 -2.17", "F -2.63 6.63 -1.22", "O 1.33 2.68 -2.59", "Zn -6.50 3.06 -1.30", "Zn -1.96 -2.07 -4.92", "O 1.21 -0.07 -4.58", "O 1.39 -2.65 -2.55", "F 4.28 -2.33 -0.57", "Zn -5.33 0.37 -2.79", "Zn -1.91 5.17 -2.50", "Zn -3.63 0.51 -5.54"]}, "run_times": ["the ground state of a slab in VASP, in PBEsol and then r²SCAN and then HSE06, with its answer to a field (149 atoms): 6,952 s on 16 vCPUs (AMD EPYC).", "a core hole of a slab in VASP, in PBEsol and then r²SCAN and then HSE06, 8 runs (149 atoms): 3,145 to 6,889 s each on 16 vCPUs (AMD EPYC, Intel Xeon)."]}